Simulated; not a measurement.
{"formula": "Mg2ZrS4", "space_group": "P4_122", "property": "electric field gradients and quadrupole couplings", "method": {"name": "r²SCAN", "program": "dft", "known_error": "In our tests on 74 crystals, 83 quadrupole couplings of various elements lay typically 10% from the measured ones, and within 25% four times in five, though small ones can be far off."}, "notes": ["The gradients are for atoms at rest. Vzz is the tensor's principal value of largest size. A coupling is the size of eQVzz/h, for the isotope's tabulated quadrupole moment Q (Stone, IAEA, INDC(NDS)-0833, 2021). A site's number counts its element's sites in the structure's order.", "The remaining notes are on the crystal's structure and ground state.", "The gap in r²SCAN is typically 20 to 30% too narrow, by our tests."], "values": {"sites": {"Mg1": {"Vzz_1e21_V_per_m2": -0.158, "asymmetry": 0.25, "Vzz_axis": "towards a neighbouring S", "isotope": "25Mg", "quadrupole_coupling_size_MHz": 0.76, "highest_NQR_line_MHz": 0.225}, "Mg2": {"Vzz_1e21_V_per_m2": 0.35, "asymmetry": 0.55, "Vzz_axis": "at 88° to its shortest bond (to S)", "isotope": "25Mg", "quadrupole_coupling_size_MHz": 1.67, "highest_NQR_line_MHz": 0.475}, "Zr": {"Vzz_1e21_V_per_m2": -0.71, "asymmetry": 0.63, "isotope": "91Zr", "quadrupole_coupling_size_MHz": 3.02, "highest_NQR_line_MHz": 0.848}, "S1": {"Vzz_1e21_V_per_m2": 1.78, "asymmetry": 0.38, "isotope": "33S", "quadrupole_coupling_size_MHz": 2.98, "highest_NQR_line_MHz": 1.53}, "S2": {"Vzz_1e21_V_per_m2": 1.78, "asymmetry": 0.42, "isotope": "33S", "quadrupole_coupling_size_MHz": 2.99, "highest_NQR_line_MHz": 1.54}}}, "structure": {"cell": {"a": 7.562, "c": 10.611}, "sites": [["Mg", "4a", 0, 0.2461, 0], ["Mg", "4c", 0.2494, 0.2494, 0.375], ["Zr", "4b", 0.5, 0.2359, 0], ["S", "8d", 0.0158, 0.2516, 0.7555], ["S", "8d", 0.2552, 0.4844, 0.9919]], "relaxed_in": "r²SCAN", "starting_structure": "a calculated one from the Alexandria database"}, "ground_state": {"method": "r²SCAN", "program": "dft", "energy_above_hull_meV_per_atom": 22, "magnetic_order": "none"}, "run_times": {"this_property": ["r²SCAN single point with electric field gradients (28 atoms, 64 k-points): 34 s on 4 vCPUs (AMD EPYC)."]}}